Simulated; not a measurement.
{"formula": "Hf3Nb3Sn2", "space_group": "R32", "property": "Mössbauer parameters", "of": {"nucleus": "119Sn"}, "method": {"name": "r²SCAN", "program": "dft", "known_error": "In our tests its isomer shifts missed 27 measured ones by 0.12 mm/s on average, and its splittings were typically a quarter off, and too large for tin(II)."}, "notes": ["The parameters are for atoms at rest. Velocities are for the γ ray of 23.87 keV. The splitting has the sign of eQVzz, for the excited level's tabulated quadrupole moment Q of −132 mb (Stone, IAEA, INDC(NDS)-0833, 2021).", "The isomer shift is against CaSnO₃ or SnO₂, from the density at the nucleus by a straight line that is fitted to the measured shifts of 27 sites. How well it ranks similar crystals hasn't been tested.", "Spin–orbit coupling is left out, which can move the gradients at and beside Hf and Sn. In our tests it moved some heavy elements' by next to nothing, and Bi's in Bi₂Se₃ by over half."], "caution": "The crystal's structure or ground state is in some doubt; see the notes after the results.", "structure": {"cell": {"a": 7.662, "c": 9.48}, "sites": [["Hf", "9d", 0.7455, 0, 0], ["Nb", "9e", 0.2438, 0, 0.5], ["Sn", "6c", 0, 0, 0.2508]], "relaxed_in": "r²SCAN", "starting_structure": "a calculated one, made by putting other elements into a structure from the Materials Project or the Crystallography Open Database and relaxing it with the learned potential PET-OMat"}, "values": {"sites": {"Sn": {"isomer_shift_mm_per_s": 1.4, "quadrupole_splitting_mm_per_s": -0.02, "Vzz_1e21_V_per_m2": 0.27, "asymmetry": 0, "Vzz_axis": "along c"}}}, "ground_state": {"method": "r²SCAN", "program": "dft", "energy_above_hull_meV_per_atom": 71, "magnetic_order": "none", "kind_of_order_is_decided_in_this_method": false}, "notes_on_the_results": {"notes": ["By Löwdin's projections, Sn's valence shell holds 1.21 s and 3.09 p electrons, of which the p orbital along the axis of Vzz holds 1.03 electrons, and the two across it 1.03 each on average. These counts move charge from anions to cations, so they compare only between sites with like neighbours, and to about 0.03 electron. In our tests an imbalance of under 0.2 electron followed the gradient poorly. In a few test crystals an s electron was worth about +3.6 mm/s of shift, and a p electron −0.4.", "The remaining notes are on the crystal's structure and ground state.", "The magnetic order is undecided, since the lowest states are too close to rank with confidence."]}, "run_times": {"this_property": ["r²SCAN single point with electric field gradients, 2 runs (8 atoms): 24 s (1,372 k-points) and 34 s (2,916 k-points) on 16 vCPUs (AMD EPYC).", "r²SCAN single point (8 atoms, 9×9×9 k-mesh): 53 s on 4 vCPUs (AMD EPYC).", "Together these used 19 vCPU-minutes."]}}